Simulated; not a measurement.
{"formula": "SiP", "space_group": "C2/m", "property": "spin–orbit splittings at the band edges", "method": {"name": "r²SCAN with spin–orbit coupling", "program": "dft", "known_error": "In our tests on 11 semiconductors with no atom heavier than tellurium, r²SCAN's split-off energies were typically 5% under the measured ones (in Carrier and Wei, arXiv:cond-mat/0403409), while its gaps are usually too narrow, and its spin splittings have had only one test against measurement (Sakano et al., arXiv:1205.3005)."}, "notes": ["The bands, and so the gap, were made self-consistent with spin–orbit coupling, with no atom moved.", "The crystal has an inversion, which with time reversal keeps every level twofold, so no band's spins are split.", "Coordinates of k are in the reciprocal axes of the conventional cell.", "The remaining notes are on the crystal's structure and ground state.", "The gap in r²SCAN+rVV10 is typically 20 to 30% too narrow, by our tests."], "structure": {"cell": {"a": 15.849, "b": 3.522, "c": 9.349, "beta": 107.69}, "sites": [["Si", "4i", 0.0686, 0, 0.0941], ["Si", "4i", 0.2597, 0, 0.7058], ["Si", "4i", 0.3676, 0, 0.5818], ["P", "4i", 0.0426, 0, 0.3226], ["P", "4i", 0.3501, 0, 0.9457], ["P", "4i", 0.3342, 0, 0.329]], "relaxed_in": "r²SCAN+rVV10", "starting_structure": "a guess, made by putting other elements into a known structure and scaling its cell"}, "values": {"r²SCAN_gap_without_the_coupling_eV": 1.21, "r²SCAN_gap_with_the_coupling_eV": 1.21, "valence_top_at": "near k = (0.98, 0.06, 0)", "conduction_bottom_at": "near k = (0.19, 0.35, 0.46)", "valence_spin_splitting_meV": 0, "valence_spin_splitting_coefficient_α_eV_Å": 0, "conduction_spin_splitting_meV": 0, "conduction_spin_splitting_coefficient_α_eV_Å": 0}, "measured": ["Measured on SiP (Cmc21): band gap 1.71 eV."], "ground_state": {"method": "r²SCAN+rVV10", "program": "dft", "energy_above_hull_meV_per_atom": 0, "magnetic_order": "none"}, "notes_on_the_results": {"notes": ["Without the coupling, neither edge is a threefold level that lies clear of the other bands, so no split-off energy is given."]}, "run_times": {"this_property": ["r²SCAN single point, 2 runs (12 atoms): 7 s (60 k-points) and 10 s (180 k-points) on 4 vCPUs (AMD EPYC).", "r²SCAN single point with band energies (12 atoms, 60 k-points, bands at 100 k-points): 8 s on 16 vCPUs (AMD EPYC).", "r²SCAN single point with band energies, 2 runs (12 atoms, 60 k-points): 6 s (bands at 10 k-points) and 15 s (bands at 55 k-points) on 4 vCPUs (AMD EPYC).", "r²SCAN+SOC single point with band energies (12 atoms, 60 k-points, with a search for the band edges over many further k-points): 14 s on 16 vCPUs (AMD EPYC).", "Together these used 8.4 vCPU-minutes."]}}